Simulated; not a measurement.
{"step": "SiHF2* → SiHF* + F*", "face": "Ti₅Si₃(0001)", "about": "Part of a network of reactions for the thermal atomic layer deposition of Ti5Si3 on itself. The slab was cut from the crystal at rev-vdW-DF2's lattice (a = 7.444, c = 5.105 Å), and is 7.7 Å thick, with its lowest 53% of atoms held and Si and Ti outermost. In rev-vdW-DF2 it had the lowest surface energy of 13 endings of 3 low-index faces that aren't polar, each in its smallest cell, at chemical potentials midway between those of the film's equilibria with its two neighbouring solids. It's a magnet in rev-vdW-DF2, with up to 0.3 μB on an atom, and the learned potentials that proposed its structures take no spin. In rev-vdW-DF2's tests of this slab with Cl, CO and an adatom, a finer k-mesh than the energies' moved an energy of adsorption by up to 0.005 eV (0.2%), and more held layers by 0.08 eV (3.8%), where the percentages are of those energies' mean size. The moments lie in the slab's held underside, and the calculated crystal has none. They vary by a few μB a cell with the method and the k-mesh, at little cost in energy. r²SCAN+rVV10 would make the clean slab a stronger magnet, and 10 meV an atom lower than without spin, but that state isn't used.", "method": "Plane-wave PAW DFT in our DFT code. rev-vdW-DF2 made the structures and vibrations, from starts that learned potentials proposed, and r²SCAN+rVV10, optB88-vdW and RPBE are single points on those structures. optB88-vdW is close kin to rev-vdW-DF2, so their agreement shows little, and RPBE has no dispersion, so it binds large fragments too weakly. A star marks what is adsorbed. Each fragment is alone in its cell on a clean face, where a film that grows is crowded and rough. Energies are electronic, with no zero-point energy unless they say so. The slab is Ti54Si36, with its lowest 48 atoms held, in a cell of 1.44 nm² by 25 Å, with a dipole correction. Its k-mesh is 2×2 shifted for structures and 3×3 shifted for energies, which are extrapolated from a Gaussian smearing of 0.2 eV. Each energy had a search for lower electronic states. rev-vdW-DF2's also tested for a magnet, and the other methods have spin only where it found one. Wavenumbers are with the slab held still, so by the reduced mass the stretch of a bond to one of its atoms is too low, by up to about half where that atom is much the lighter. Reactants and products are each at their lowest found, and apart, from runs that aren't among those timed here. Atoms count as bonded within 1.22 times the sum of their covalent radii plus 0.1 Å, and hollows of different stacking aren't told apart.", "search": "The learned potential PET-MAD began 18 scans and 40 guesses with the bonds half made, and refined the lowest, which it also tried at 24 other places. Another learned potential climbed from 32 copies of the lowest tops. DFT tried 3 of the lowest paths, and a lower one may exist. Moves between sites and conformers are taken to be faster than the step. One calculator jumped between all these structures, which is the likely cause of any warning on its trajectory's energy.", "known_errors": ["Against 15 barriers of small molecules on Ru, Rh, Ir and NiAl, derived from measurements (three are those of functionals that match molecular beams, one of them RPBE), the mean absolute error was 0.41 eV (46% of the mean size) in rev-vdW-DF2, 0.50 (55%) in r²SCAN+rVV10, 0.35 (39%) in optB88-vdW and 0.16 (18%) in RPBE. On average rev-vdW-DF2 put the 7 from the gas 0.56 eV (77%) too low, the 5 splittings on the surface 0.29 eV (31%) too low and the 3 recombinations 0.28 eV (22%) too high. In rev-vdW-DF2, 29 differences between them of over 0.2 eV (0.87 on average) were 58% off, and 86% had the right sign. So rev-vdW-DF2 missed our pass mark (0.2 eV and 25%, with differences under 50% off and 85% right in sign). RPBE met it. Trends between faces are barely tested. No measured case had a halogen, a precursor or a large ligand, or was on Mo or a silicide.", "A random 162 steps were searched again on PET-MAD alone, about three times as hard and from another seed. In rev-vdW-DF2 its top was over 0.1 eV lower (about 14% of a typical barrier) in 24, and that much higher in 11. Only 10 of the lower ones were converged saddles that lead to the products, and those were at most 0.5 eV lower.", "As a test of the program alone, VASP made r²SCAN+rVV10 single points on the same structures for 1099 steps of smaller fragments without spin. Its barriers differed from our DFT code's by a mean 0.004 eV (0.6% of their mean size), and by at most 0.03."], "outcome": "The top is a saddle that was converged on DFT's forces, with a negative curvature along its mode. DFT relaxations from its two sides gave the structures before and after it. Those could stop at 0.05 eV/Å, so either may be a shelf and no true minimum.", "top_above_the_reactants_eV": {"rev-vdW-DF2": 0.41, "r²SCAN+rVV10": 0.51, "optB88-vdW": 0.41, "RPBE": 0.4, "range": "0.11 eV, 25% of their mean size (0.10 eV without RPBE)"}, "reaction_energy_eV": {"rev-vdW-DF2": -0.84, "r²SCAN+rVV10": -0.82, "optB88-vdW": -0.84, "RPBE": -0.52, "range": "0.32 eV, 42% of their mean size (0.02 eV without RPBE)", "signs": "agree"}, "rates": {"about": "By transition-state theory, at kT/h over the highest in free energy of the top and the two sides, with no tunnelling, diffusion or count of equivalent paths. Where two fragments meet, a constant is per site, and is to be multiplied by both coverages. The adsorbate's atoms vibrate harmonically on a rigid slab, with imaginary modes and those under 50 cm⁻¹ raised to that, which understates the entropy of what is loosely bound.", "°C": [200, 300, 400], "forward": {"rev-vdW-DF2_zero_point_change_to_the_top_eV": -0.03, "rev-vdW-DF2_prefactor_over_the_top_at_300_°C_per_s": "6.4e+12", "log10_rate_constant_per_s": {"rev-vdW-DF2": [8.7, 9.5, 10.0], "r²SCAN+rVV10": [7.6, 8.6, 9.2], "optB88-vdW": [8.6, 9.4, 9.9], "RPBE": [8.8, 9.5, 10.1], "range": [1.2, 0.9, 0.9], "range_without_RPBE": [1.1, 0.9, 0.8]}}, "backward": {"rev-vdW-DF2_zero_point_change_to_the_top_eV": 0.01, "rev-vdW-DF2_prefactor_over_the_top_at_300_°C_per_s": "2.0e+13", "log10_rate_constant_per_s": {"rev-vdW-DF2": [-0.1, 2.3, 3.9], "r²SCAN+rVV10": [-0.9, 1.6, 3.3], "optB88-vdW": [-0.1, 2.3, 3.9], "RPBE": [3.5, 5.2, 6.4], "range": [4.4, 3.6, 3.1], "range_without_RPBE": [0.8, 0.7, 0.6]}}}, "in_rev-vdW-DF2": {"apart": {"SiHF2*": "Si to 3 Ti; H to 1 Ti; F to 1 Ti", "F*": "F to 3 Ti", "SiHF*": "F to 1 Ti; Si to 3 Ti; H to 1 Ti"}, "along_the_path": {"before": {"eV_against_the_top_on_the_structures_mesh": -0.41, "parting_F1–Si2_Å": 1.69, "bonded": "F to 1 Ti; Si to 3 Ti; H to 1 Ti"}, "top": {"eV_against_the_top_on_the_structures_mesh": 0.0, "parting_F1–Si2_Å": 2.34, "bonded": "F to 1 Ti; Si to 1 Si and 3 Ti; H to 1 Ti"}, "after": {"eV_against_the_top_on_the_structures_mesh": -0.05, "parting_F1–Si2_Å": 2.83, "bonded": "F to 1 Ti; Si to 1 Si and 3 Ti; H to 1 Ti"}}, "at_the_top": {"bonds_to_the_slab_Å": {"F1–Ti(s)": [1.86], "Si2–Ti(s)": [2.48, 2.52, 2.75], "Si2–Si(s)": [2.91], "H3–Ti(s)": [1.9]}, "own_bonds_Å": {"Si2–H3": 1.6, "Si2–F4": 1.61}, "bader_charge_e": -1.12, "bader_charges_e": {"F1": -0.69, "Si2": 1.06, "H3": -0.65, "F4": -0.84}, "work_function_eV": {"clean": 4.54, "with_it": 5.01}, "d_band_centre_of_the_bonded_atoms_when_clean_eV": 0.95, "moment_of_the_cell_μB": {"clean": 2.07, "with_it": 1.44}, "largest_move_of_a_slab_atom_Å": 0.35, "wavenumbers_cm-1": "140i 94 117 140 164 235 263 491 520 849 1310 1592", "structure_Å": "F1 0.00 0.00 2.01; Si2 -1.92 -1.29 1.64; H3 -3.00 -0.12 1.71; F4 -1.86 -1.57 3.23; Ti(s) 0.07 -0.11 0.15; Ti(s) -1.49 -2.86 -0.23; Ti(s) -3.13 -0.05 -0.19; Si(s) -4.01 -2.48 0.01"}}, "doubts": ["Some of these results are doubtful; see the notes after them."], "notes_on_the_results": {"doubts": ["SiHF2* has no spin in r²SCAN+rVV10, which would make the slab a stronger magnet. Its energy includes rev-vdW-DF2's change with spin less the clean slab's, of -0.02 eV.", "SiHF2* had the program's warning on its electronic state: unconfirmed state.", "F* has no spin in r²SCAN+rVV10, which would make the slab a stronger magnet. Its energy includes rev-vdW-DF2's change with spin less the clean slab's, of -0.04 eV.", "F* had the program's warning on its electronic state: changed order, unconfirmed state.", "SiHF* has no spin in r²SCAN+rVV10, which would make the slab a stronger magnet. Its energy includes rev-vdW-DF2's change with spin less the clean slab's, of -0.01 eV.", "SiHF* had the program's warning on its electronic state: unconfirmed state.", "The top has no spin in r²SCAN+rVV10, which would make the slab a stronger magnet. Its energy includes rev-vdW-DF2's change with spin less the clean slab's, of -0.02 eV.", "The top had the program's warning on its electronic state: unconfirmed state."]}, "run_times": ["a search for a fragment's poses with the learned potential PET-MAD (94 atoms): 571 s on 16 vCPUs (AMD EPYC).", "a search for a step's saddles with the learned potential PET-MAD (94 atoms): 1,184 s on 16 vCPUs (Intel Xeon).", "rev-vdW-DF2 search for a saddle and its ends in our DFT code, with the learned potential PET-MAD choosing the steps, 2 runs (94 atoms): 1,431 to 2,495 s each on 16 vCPUs (AMD EPYC, Intel Xeon).", "rev-vdW-DF2 relaxation of a slab in our DFT code (90 atoms): 360 s on 16 vCPUs (AMD EPYC).", "rev-vdW-DF2 single point on a slab in our DFT code, with a search for lower electronic states, 5 runs (90 to 94 atoms): 38 to 9,352 s each on 16 vCPUs (AMD EPYC, Intel Xeon).", "r²SCAN+rVV10 single point on a slab in our DFT code, with a search for lower electronic states, 2 runs (90 to 94 atoms): 242 to 334 s each on 16 vCPUs (AMD EPYC, Intel Xeon).", "optB88-vdW single point on a slab in our DFT code, with a search for lower electronic states, 2 runs (90 to 94 atoms): 889 to 2,141 s each on 16 vCPUs (AMD EPYC, Intel Xeon).", "RPBE single point on a slab in our DFT code, with a search for lower electronic states, 2 runs (90 to 94 atoms): 743 to 1,175 s each on 16 vCPUs (AMD EPYC).", "searches for saddles and their ends with a learned potential, and not DFT (94 atoms): 25 s on one shared H100.", "rev-vdW-DF2 force constants of an adsorbate by finite differences in our DFT code (94 atoms): 1,810 s on 16 vCPUs (Intel Xeon)."]}